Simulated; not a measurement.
{"formula": "TaMnNi4", "space_group": "F-43m", "property": "magnetic moments under pressure", "method": {"name": "r²SCAN, from cells of slightly less and more volume with the shape and atoms relaxed, at 0 K", "program": "dft", "known_error": "In our tests of r²SCAN on three strongly magnetic metals, the net moment's fall with pressure was within 12% of the measured one in two of them, but three times too small in YFe₂, and in 29 crystals whose d ln m/d ln V was 1 or more, another meta-GGA found no magnetic order in half, and typically differed by a factor of two in the rest."}, "notes": ["The values leave out spin–orbit coupling.", "The remaining notes are on the crystal's structure and ground state.", "r²SCAN can give a metal moments that are too large, or that the real one lacks, and can choose the wrong order."], "structure": {"cell": {"a": 6.622}, "sites": [["Ta", "4a", 0, 0, 0], ["Mn", "4c", 0.25, 0.25, 0.25], ["Ni", "16e", 0.6246, 0.6246, 0.6246]], "relaxed_in": "r²SCAN", "starting_structure": "a calculated one from the Alexandria database"}, "values": {"log_moment_slope_with_log_volume": 0.58, "hydrostatic_bulk_modulus_GPa": 216}, "ground_state": {"method": "r²SCAN", "program": "dft", "energy_above_hull_meV_per_atom": 61, "magnetic_order": "ferromagnetic"}, "notes_on_the_results": {"notes": ["With 2% less and more volume (steps of 0.02 in ln V), and the shape and atoms relaxed, in the same magnetic order, the pressure changes by +4.51 and −4.11 GPa, which is a bulk modulus of 216 GPa.", "The integral of the spin density's size, which is 1.01 μB per atom, changes by −1.14% when squeezed and by +1.18% when stretched, so d ln m/d ln V is 0.58. The net moment changes by −0.037 and +0.040 μB per formula unit."]}, "run_times": {"this_property": ["r²SCAN relaxation in a fixed cell, 3 runs (6 atoms, 11×11×11 k-mesh, spin-polarised): from 7 s (1 step) to 12 s (3 steps) on 16 vCPUs (Intel Xeon), summing to 29 s."]}}